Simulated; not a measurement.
{"formula": "Ba2ZnSnTe5", "space_group": "Cmc2_1", "property": "Mössbauer parameters", "of": {"nucleus": "119Sn"}, "method": {"name": "r²SCAN+rVV10", "program": "dft", "known_error": "In our tests its isomer shifts missed 27 measured ones by 0.12 mm/s on average, and its splittings were typically a quarter off, and too large for tin(II)."}, "notes": ["The parameters are for atoms at rest. Velocities are for the γ ray of 23.87 keV. The splitting has the sign of eQVzz, for the excited level's tabulated quadrupole moment Q of −132 mb (Stone, IAEA, INDC(NDS)-0833, 2021).", "The isomer shift is against CaSnO₃ or SnO₂, from the density at the nucleus by a straight line that is fitted to the measured shifts of 27 sites. How well it ranks similar crystals hasn't been tested.", "Spin–orbit coupling is left out, which can move the gradients at and beside Sn and Te. In our tests it moved some heavy elements' by next to nothing, and Bi's in Bi₂Se₃ by over half."], "values": {"sites": {"Sn": {"isomer_shift_mm_per_s": 2.4, "quadrupole_splitting_mm_per_s": 0.1}}}, "structure": {"cell": {"a": 4.516, "b": 21.974, "c": 12.6}, "sites": [["Ba", "4a", 0, 0.1146, 0], ["Ba", "4a", 0, 0.1158, 0.4177], ["Zn", "4a", 0, 0.4553, 0.139], ["Sn", "4a", 0, 0.2326, 0.7077], ["Te", "4a", 0, 0.0828, 0.7186], ["Te", "4a", 0, 0.275, 0.047], ["Te", "4a", 0, 0.2756, 0.3679], ["Te", "4a", 0, 0.3642, 0.7087], ["Te", "4a", 0, 0.5, 0.9529]], "relaxed_in": "r²SCAN+rVV10", "starting_structure": "a calculated one from the Alexandria database"}, "ground_state": {"method": "r²SCAN+rVV10", "program": "dft", "energy_above_hull_meV_per_atom": 72, "magnetic_order": "none"}, "notes_on_the_results": {"notes": ["At Sn, a coarser mesh of k-points changes the quadrupole splitting by 0.03 mm/s.", "So its gradient, in 10²¹ V/m², isn't given as a value: Vzz = −1.05 along b (towards a neighbouring Te) and η = 0.84.", "By Löwdin's projections, Sn's valence shell holds 1.57 s and 2.18 p electrons, of which the p orbital along the axis of Vzz holds 0.73 electrons, and the two across it 0.73 each on average. These counts move charge from anions to cations, so they compare only between sites with like neighbours, and to about 0.03 electron. In our tests an imbalance of under 0.2 electron followed the gradient poorly. In a few test crystals an s electron was worth about +3.6 mm/s of shift, and a p electron −0.4."]}, "run_times": {"this_property": ["r²SCAN+rVV10 single point with electric field gradients, 2 runs (18 atoms): 46 s (160 k-points) and 67 s (375 k-points) on 16 vCPUs (AMD EPYC).", "r²SCAN+rVV10 single point (18 atoms, 160 k-points): 77 s on 16 vCPUs (AMD EPYC).", "Together these used 51 vCPU-minutes."]}}